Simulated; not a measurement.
{"formula": "BiMgVO5", "space_group": "P2_1/c", "property": "band gap", "method": {"name": "HSE06, without phonons or spin–orbit coupling, but for the values that name the coupling", "program": "dft"}, "notes": ["HSE06's band edges were sought on its k-mesh, at points where the ground state's bands lie at or near their edges, and where its own levels pointed to a narrower gap. So a place that symmetry doesn't fix is usually taken from those bands, and is only rough.", "The change that spin–orbit coupling makes to the gap is from HSE06 made self-consistent with it.", "HSE06's band edges weren't searched for again with the coupling, so its gap with that may really be narrower.", "Coordinates of k are in the reciprocal axes of the conventional cell."], "caution": "The crystal's structure or ground state is in some doubt; see the notes after the results.", "structure": {"cell": {"a": 5.31, "b": 11.605, "c": 7.847, "beta": 113.03}, "sites": [["Bi", "4e", 0.0656, 0.0947, 0.1796], ["Mg", "4e", 0.4491, 0.079, 0.8236], ["V", "4e", 0.1897, 0.6492, 0.9732], ["O", "4e", 0.1493, 0.1729, 0.6311], ["O", "4e", 0.2373, 0.0261, 0.9837], ["O", "4e", 0.2569, 0.5731, 0.1741], ["O", "4e", 0.2958, 0.5699, 0.8261], ["O", "4e", 0.3261, 0.7145, 0.5155]], "relaxed_in": "r²SCAN", "starting_structure": "a calculated one from the Materials Project"}, "values": {"band_gap_eV": 4.4, "gap_type": "indirect", "valence_top_at": "zone-boundary point k = (0.5, 0, −0.5)", "conduction_bottom_at": "near k = (0.09, 0, −0.32)", "least_direct_gap_eV": 4.44, "least_direct_gap_at": "near k = (0.13, 0, −0.37)", "band_gap_with_spin_orbit_eV": 4.25, "least_direct_gap_with_spin_orbit_eV": 4.3}, "ground_state": {"method": "r²SCAN", "program": "dft", "energy_above_hull_meV_per_atom": 0, "band_gap_eV": 3.47, "band_gap_with_spin_orbit_eV": 3.36, "magnetic_order": "none"}, "notes_on_the_results": {"notes": ["The remaining notes are on the crystal's structure and ground state.", "Learned potentials relaxed some other structures of this formula and put them higher, and DFT didn't calculate them, so one may still be lower.", "The ground state's band edges weren't searched for again with spin–orbit coupling, so its gap with that may be too wide."], "on_the_method": {"known_error": "In our tests on 35 oxides of early transition metals to which it gave over 4 eV, HSE06's gap was always wider than the measured one, mostly an edge of absorption, by 1.0 eV on average."}}, "run_times": {"this_property": ["HSE06 single point with band energies, 2 runs (32 atoms, 12 k-points): 39 s (bands at 4 k-points) and 41 s (bands at 5 k-points) on 16 vCPUs (AMD EPYC).", "HSE06+SOC single point with band energies (32 atoms, 12 k-points, bands at 4 k-points): 9.7 min on 8 vCPUs (AMD EPYC).", "Together these used 99 vCPU-minutes."]}}